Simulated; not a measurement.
{"material": "amorphous SiO₂/largely crystalline HfO₂ with an oxide layer of 50% Pb and 50% Sr", "family": "dipole layers between amorphous silica and largely crystalline hafnia", "design": {"dopant": "Sr", "codopant": "Pb", "share": 50}, "added_cations_1e14_per_cm2": {"Pb": 3.63, "Sr": 3.63}, "method": "Learned potentials made this structure. NEP89 quenched the two films, and PET-MAD relaxed them, and then, with every mass set to 25 u, melted the middle of the stack at 5000 K, held it at 3200 K for 4.5 ps, cooled it to 1400 K in 9 ps and then to 100 K, and relaxed it. r²SCAN at 500 eV (PAW, Γ point, dipole correction) then relaxed it for up to 12 steps, towards 0.12 eV/Å. Atoms tagged 0 stayed where the potentials put them, and those tagged 2 moved as one body. The undoped stacks' and crystalline oxides' values were calculated beforehand in the DFT code, with the same PAW files. A threshold shift is the vacuum step of a blank, which is the same stack with a layer of HfO₂, less this stack's.", "check_against_measurements": "This method missed its check: for six elements, differences between mean shifts were 0.32 V off, where 0.25 was allowed and predicting no change gives 0.44. That supports a large change's direction, and not its size. The other quantities are unchecked. No measured shift was compared for Pb. Measured with Sr alone, in other stacks: the most negative of five caps of unknown dose (Kirsch et al., Applied Physics Letters, 2008), whose shifts were 0.25 to 0.6 V in size (Sivasubramani et al., VLSI Symposium 2007).", "limits": "There is no silicon channel, gate metal or fixed charge, and the layer was put at the interface by hand. The potentials have no explicit long-range electrostatics. PET-MAD's energies favour large dipoles more than r²SCAN's do, so it probably exaggerates differences between layers. The slab's free faces can set its gap. The melt's height is fixed by an assumed volume for each oxide, which the added thickness mostly repeats.", "note": "This is one small glass. Its step scatters from glass to glass by 0.6 to 1.2 V, depending on the layer, so only the mean of many is a prediction. A state's shares are as the DFT code divides it among the atoms, and another division would give other shares.", "zero_of_the_shifts": "The blank only adds HfO₂ to HfO₂, which should shift nothing, yet its vacuum step lies 0.26 ± 0.05 V from that of the stack with no layer, for an unknown cause. So the zero of these shifts is unsure by about that much, and those from the blank were mostly more negative than the measured ones.", "threshold_shift_of_all_cells_V": {"mean": -1.064, "standard_error": 0.081, "cells": 126, "mean_from_the_stack_with_no_layer": -0.791}, "r2SCAN": {"vacuum_step_hafnia_less_silica_eV": -0.082, "slab_gap_eV": 3.206, "highest_filled_state_shares": {"O": 0.73, "Si": 0.0, "Hf": 0.01, "Pb": 0.22, "Sr": 0.03}, "lowest_empty_state_shares": {"O": 0.38, "Si": 0.0, "Hf": 0.04, "Pb": 0.5, "Sr": 0.07}, "threshold_shift_V": -1.333, "largest_force_left_eV_per_angstrom": 0.101, "dopants": {"Pb": {"effective_coordination_number": 2.93, "oxygen_bond_angstrom": 2.235, "share_of_its_oxygens_on_Si": 0.45, "share_of_its_oxygens_on_Hf": 0.45}, "Sr": {"effective_coordination_number": 5.22, "oxygen_bond_angstrom": 2.492, "share_of_its_oxygens_on_Si": 0.47, "share_of_its_oxygens_on_Hf": 0.47}}, "Si_O_Si_bridges": 45, "oxygens_on_one_Si": 6, "O_O_bonds": 0}, "structure_from_the_learned_potentials": {"cell_angstrom": [10.5, 10.5, 29.0], "elements": "O O O O O Si Si O Si Si Si O Si Si O O O Si O Si Si O O Si Si Si O O O O O Si O O O O O O O O Si O O O Si O O O O O O O O Si O O O Si Si O Si Si Si O Si O Si O O O O O Hf O O O Hf O Hf O O O O O O O Hf O O O Hf Hf O O O O Hf O O O O O O Hf Hf O Hf O Hf O O Hf O O Hf Hf O O Hf O Hf O Hf O Hf O Hf O O Hf O Hf O O Hf O O O O O O O Hf Hf O O Pb Pb O O Sr Sr O O Sr Sr O Pb O Pb", "tags": "1010110000001111001011010011000100110011101000010101110010110100101101102112222212121122122122212121111111122221112221122112111222121212212112111111111111111111", "positions_angstrom": [[9.748, 7.513, 10.412], [6.463, 9.793, 5.076], [8.491, 6.132, 12.221], [7.145, 3.904, 5.457], [7.178, 2.398, 12.814], [9.383, 0.802, 8.862], [5.062, 9.721, 5.914], [4.737, 3.018, 6.0], [2.286, 0.317, 5.994], [1.471, 7.931, 7.262], [6.609, 5.971, 8.349], [3.157, 4.156, 7.73], [2.058, 5.422, 11.644], [9.589, 6.019, 11.064], [1.234, 8.088, 8.818], [2.59, 4.137, 12.376], [5.326, 6.929, 7.974], [5.747, 4.28, 6.192], [2.75, 6.775, 12.248], [3.699, 2.698, 7.19], [0.333, 8.652, 10.008], [5.145, 2.923, 11.013], [3.79, 0.089, 5.358], [5.862, 3.293, 12.499], [8.681, 3.822, 6.025], [6.807, 9.943, 8.343], [10.061, 10.052, 9.679], [4.179, 7.999, 10.443], [4.597, 8.189, 5.804], [6.177, 4.528, 7.742], [0.676, 4.201, 8.369], [4.057, 2.153, 10.058], [8.748, 3.639, 7.644], [8.982, 10.395, 5.137], [0.451, 5.588, 11.806], [6.552, 6.336, 9.925], [1.889, 9.407, 6.705], [8.011, 6.479, 7.628], [9.738, 2.229, 9.574], [7.734, 0.667, 8.907], [2.172, 4.185, 9.015], [4.516, 2.015, 8.408], [4.939, 3.078, 13.832], [9.978, 0.842, 7.353], [9.97, 1.032, 5.737], [5.452, 10.163, 7.453], [8.366, 7.775, 5.314], [2.584, 2.859, 9.871], [2.732, 6.909, 7.01], [1.503, 8.827, 11.12], [0.962, 0.732, 5.129], [3.437, 9.233, 12.675], [3.734, 0.796, 10.958], [2.952, 8.205, 11.522], [9.45, 2.54, 5.378], [2.49, 1.681, 6.867], [6.231, 7.578, 12.026], [7.912, 9.303, 5.655], [5.799, 7.731, 10.436], [6.47, 9.015, 9.662], [9.066, 6.73, 6.369], [6.98, 6.239, 12.785], [4.341, 6.862, 6.665], [4.889, 5.607, 5.76], [3.83, 0.353, 12.552], [9.337, 5.275, 5.687], [9.717, 3.734, 8.926], [5.367, 0.233, 13.043], [0.046, 7.358, 6.699], [2.362, 5.433, 10.025], [9.2, 4.861, 9.976], [7.828, 9.237, 7.289], [9.58, 9.461, 22.384], [9.3, 2.482, 20.216], [4.086, 5.953, 20.266], [0.192, 0.711, 22.105], [6.911, 7.711, 23.475], [5.76, 2.461, 23.914], [4.32, 2.459, 22.395], [2.952, 9.453, 23.857], [6.748, 9.492, 19.757], [0.507, 5.962, 23.92], [7.462, 9.85, 14.556], [5.76, 5.964, 23.914], [6.413, 0.895, 18.021], [1.566, 2.461, 20.029], [6.912, 4.212, 23.48], [2.95, 5.956, 23.868], [4.067, 9.52, 20.076], [0.193, 4.209, 22.108], [9.577, 2.461, 22.387], [2.641, 7.733, 19.774], [2.914, 0.71, 21.909], [5.44, 4.209, 22.098], [2.951, 2.452, 23.873], [4.698, 9.705, 16.297], [9.578, 5.961, 22.383], [4.068, 2.464, 20.299], [0.508, 2.458, 23.924], [1.182, 4.254, 18.309], [6.451, 4.213, 18.202], [1.222, 7.745, 18.237], [3.988, 4.235, 18.288], [5.258, 2.524, 18.694], [0.082, 6.01, 18.462], [3.995, 7.622, 18.26], [0.047, 9.431, 18.577], [5.441, 7.707, 22.089], [4.323, 5.957, 22.394], [2.918, 7.697, 21.909], [8.199, 2.465, 23.852], [7.844, 7.754, 19.736], [3.86, 0.974, 18.161], [1.562, 6.007, 20.026], [1.66, 7.706, 23.494], [1.658, 4.206, 23.5], [8.168, 4.211, 21.895], [2.923, 1.073, 13.691], [5.285, 5.955, 18.637], [8.168, 0.715, 21.895], [6.908, 0.712, 23.478], [9.302, 5.91, 20.14], [2.653, 0.708, 19.795], [8.199, 9.462, 23.845], [2.607, 4.25, 19.794], [9.156, 4.067, 18.164], [7.831, 0.728, 19.755], [2.915, 4.199, 21.916], [0.509, 9.459, 23.921], [4.325, 9.458, 22.386], [9.183, 7.786, 18.266], [1.66, 0.707, 23.496], [10.443, 9.605, 16.407], [0.196, 7.712, 22.1], [7.915, 4.205, 19.753], [5.76, 9.461, 23.908], [8.2, 5.965, 23.847], [9.262, 9.475, 20.237], [8.17, 7.709, 21.893], [6.765, 5.991, 20.009], [6.475, 7.647, 18.011], [5.438, 0.711, 22.093], [0.127, 2.482, 18.54], [5.207, 9.421, 18.242], [9.192, 0.718, 18.28], [6.178, 4.898, 12.396], [2.829, 3.319, 14.308], [9.11, 0.772, 15.988], [1.522, 9.453, 20.065], [10.182, 5.964, 16.442], [8.659, 7.793, 15.843], [5.909, 1.182, 15.259], [1.231, 0.658, 18.278], [6.985, 6.639, 14.33], [5.366, 8.469, 14.331], [2.286, 0.18, 16.143], [6.753, 2.467, 20.074], [9.257, 4.133, 15.855], [0.206, 2.413, 16.437], [7.551, 0.218, 12.43]]}, "structure_after_r2SCAN": {"cell_angstrom": [10.5, 10.5, 29.0], "elements": "O O O O O Si Si O Si Si Si O Si Si O O O Si O Si Si O O Si Si Si O O O O O Si O O O O O O O O Si O O O Si O O O O O O O O Si O O O Si Si O Si Si Si O Si O Si O O O O O Hf O O O Hf O Hf O O O O O O O Hf O O O Hf Hf O O O O Hf O O O O O O Hf Hf O Hf O Hf O O Hf O O Hf Hf O O Hf O Hf O Hf O Hf O Hf O O Hf O Hf O O Hf O O O O O O O Hf Hf O O Pb Pb O O Sr Sr O O Sr Sr O Pb O Pb", "tags": "1010110000001111001011010011000100110011101000010101110010110100101101102112222212121122122122212121111111122221112221122112111222121212212112111111111111111111", "positions_angstrom": [[9.762, 7.573, 10.38], [6.463, 9.793, 5.076], [8.514, 6.193, 12.174], [7.145, 3.904, 5.457], [7.228, 2.589, 12.542], [9.383, 0.827, 8.86], [5.062, 9.721, 5.914], [4.737, 3.018, 6.0], [2.286, 0.317, 5.994], [1.471, 7.931, 7.262], [6.609, 5.971, 8.349], [3.157, 4.156, 7.73], [2.067, 5.465, 11.642], [9.605, 6.076, 11.021], [1.258, 8.116, 8.816], [2.519, 4.171, 12.396], [5.326, 6.929, 7.974], [5.747, 4.28, 6.192], [2.766, 6.818, 12.231], [3.699, 2.698, 7.19], [0.366, 8.699, 10.003], [5.084, 3.036, 10.912], [3.79, 0.089, 5.358], [5.872, 3.444, 12.338], [8.681, 3.822, 6.025], [6.807, 9.943, 8.343], [10.089, 10.093, 9.669], [4.182, 8.018, 10.414], [4.597, 8.189, 5.804], [6.177, 4.528, 7.742], [0.676, 4.201, 8.369], [4.03, 2.181, 10.012], [8.748, 3.639, 7.644], [8.982, 10.395, 5.137], [0.46, 5.666, 11.77], [6.563, 6.366, 9.908], [1.889, 9.407, 6.705], [8.011, 6.479, 7.628], [9.725, 2.252, 9.578], [7.736, 0.687, 8.86], [2.169, 4.195, 9.014], [4.516, 2.015, 8.408], [5.009, 3.233, 13.689], [9.978, 0.842, 7.353], [9.97, 1.032, 5.737], [5.452, 10.163, 7.453], [8.366, 7.775, 5.314], [2.541, 2.853, 9.846], [2.732, 6.909, 7.01], [1.53, 8.878, 11.121], [0.962, 0.732, 5.129], [3.514, 9.297, 12.641], [3.75, 0.787, 10.82], [2.985, 8.249, 11.524], [9.45, 2.54, 5.378], [2.49, 1.681, 6.867], [6.282, 7.678, 11.968], [7.912, 9.303, 5.655], [5.799, 7.757, 10.408], [6.476, 9.034, 9.643], [9.066, 6.73, 6.369], [7.0, 6.34, 12.726], [4.341, 6.862, 6.665], [4.889, 5.607, 5.76], [3.887, 0.428, 12.424], [9.337, 5.275, 5.687], [9.716, 3.753, 8.926], [5.444, 0.386, 12.805], [0.046, 7.358, 6.699], [2.377, 5.441, 10.018], [9.207, 4.91, 9.944], [7.828, 9.237, 7.289], [9.788, 10.145, 21.72], [9.522, 3.129, 19.527], [4.293, 6.617, 19.601], [0.401, 1.395, 21.441], [7.12, 8.394, 22.811], [5.968, 3.145, 23.25], [4.529, 3.143, 21.731], [3.16, 10.136, 23.193], [7.008, 10.154, 19.184], [0.716, 6.645, 23.256], [7.7, 10.121, 14.109], [5.969, 6.648, 23.25], [6.685, 1.534, 17.436], [1.777, 3.13, 19.352], [7.12, 4.895, 22.816], [3.159, 6.64, 23.204], [4.279, 10.165, 19.484], [0.402, 4.893, 21.444], [9.785, 3.145, 21.723], [2.857, 8.393, 19.118], [3.123, 1.393, 21.245], [5.649, 4.893, 21.434], [3.16, 3.135, 23.209], [5.019, 10.247, 15.819], [9.787, 6.645, 21.719], [4.274, 3.156, 19.629], [0.716, 3.142, 23.26], [1.444, 4.909, 17.623], [6.706, 4.876, 17.565], [1.487, 8.439, 17.528], [4.236, 4.893, 17.629], [5.5, 3.187, 18.064], [0.326, 6.665, 17.791], [4.229, 8.289, 17.619], [0.262, 10.108, 17.933], [5.65, 8.391, 21.425], [4.531, 6.641, 21.73], [3.126, 8.381, 21.245], [8.407, 3.149, 23.188], [8.094, 8.392, 19.097], [4.151, 1.561, 17.571], [1.773, 6.676, 19.342], [1.868, 8.39, 22.83], [1.867, 4.89, 22.836], [8.376, 4.895, 21.231], [2.947, 1.197, 13.475], [5.532, 6.609, 18.008], [8.376, 1.399, 21.231], [7.117, 1.396, 22.814], [9.521, 6.6, 19.484], [2.864, 1.389, 19.138], [8.407, 10.146, 23.181], [2.841, 4.917, 19.123], [9.412, 4.785, 17.546], [8.095, 1.408, 19.084], [3.124, 4.883, 21.252], [0.717, 10.143, 23.257], [4.533, 10.141, 21.722], [9.443, 8.433, 17.624], [1.869, 1.391, 22.832], [10.7, 10.162, 15.762], [0.404, 8.396, 21.436], [8.138, 4.88, 19.113], [5.969, 10.145, 23.244], [8.408, 6.649, 23.183], [9.494, 10.173, 19.566], [8.378, 8.393, 21.228], [6.982, 6.648, 19.39], [6.725, 8.301, 17.418], [5.647, 1.395, 21.429], [0.357, 3.154, 17.859], [5.48, 10.079, 17.766], [9.423, 1.38, 17.541], [6.155, 5.054, 12.267], [2.9, 3.423, 14.353], [9.55, 1.385, 15.209], [1.742, 10.129, 19.39], [10.451, 6.56, 15.774], [8.968, 8.371, 15.245], [6.281, 1.552, 14.894], [1.478, 1.329, 17.571], [7.063, 6.773, 14.254], [5.618, 8.718, 14.199], [2.631, 0.11, 15.691], [6.976, 3.138, 19.434], [9.306, 4.818, 15.249], [0.326, 3.151, 15.764], [7.591, 0.416, 12.049]]}, "run_times": ["melt and quench of 2 cells with the learned potential PET-MAD, 64 runs (160 atoms): 3,573 to 6,079 s each on 4 vCPUs (AMD EPYC, Intel Xeon).", "r²SCAN relaxation, 128 runs (160 atoms): 104 to 586 s each on 16 vCPUs (AMD EPYC, Intel Xeon).", "HSE06 single point, 4 runs (160 atoms): 405 to 635 s each on 16 vCPUs (AMD EPYC)."]}